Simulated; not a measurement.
{"formula": "AgHgSe", "space_group": "C2/m", "property": "Bader charges", "method": {"name": "r²SCAN+rVV10, with Bader's analysis of the density", "program": "our DFT code", "known_error": "In our tests on over 100 crystals, our DFT code's and VASP's mean charges of an element differed by 0.01 e in the median, and by about 0.3 e at most, in perchlorates, where our DFT code's match a calculation with all the electrons."}, "notes": ["A Bader charge is not an oxidation state: in a salt it's usually smaller, and in an alloy it also counts how the atoms share the space.", "Our own script averages the atoms' charges, and gives any maximum of the density on a bond between two like atoms of a non-metal or metalloid to those atoms.", "The values leave out spin–orbit coupling.", "The remaining notes are on the crystal's structure and ground state.", "r²SCAN+rVV10 puts Cu's and Ag's filled d levels too high, so such a compound's gap is typically 0.6 to 1.1 eV too narrow, and can close."], "structure": {"cell": {"a": 6.148, "b": 5.967, "c": 8.257, "beta": 103.69}, "sites": [["Ag", "4e", 0.25, 0.25, 0], ["Hg", "4i", 0.1401, 0, 0.4035], ["Se", "4i", 0.4429, 0, 0.2373]], "relaxed_in": "r²SCAN+rVV10", "starting_structure": "a calculated one from the Alexandria database"}, "values": {"mean_charges_e": {"Ag": 0.24, "Hg": 0.26, "Se": -0.5}, "mean_basin_volumes_Å3": {"Ag": 21.2, "Hg": 26.3, "Se": 26.1}}, "ground_state": {"method": "r²SCAN+rVV10", "program": "our DFT code", "energy_above_hull_meV_per_atom": 38, "magnetic_order": "none"}, "run_times": {"this_property": ["Our DFT code, r²SCAN+rVV10 single point with Bader charges (6 atoms, 288 k-points): 29 s on 4 vCPUs (Intel Xeon)."]}}